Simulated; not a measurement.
{"formula": "GaI3", "space_group": "P2_1/c", "property": "lattice thermal conductivity", "of": {"temperature_K": 600}, "method": {"name": "the phonons' Boltzmann equation with three-phonon, four-phonon and isotope scattering, and wave-like tunnelling between branches, on forces from r²SCAN+rVV10", "program": "The DFT code, phono3py 4.13 and FourPhonon 1.3, with our own scripts for the force constants", "known_error": "In our tests near 300 K, some in PBEsol, crystals that were too anharmonic for this method or had imaginary modes came out at 0.3 to 4 times the measured value."}, "notes": ["An element's sites are numbered in the order in which the structure lists them.", "Wavevectors q are in the reciprocal axes of the conventional cell.", "The values leave out spin–orbit coupling.", "The remaining notes are on the crystal's structure and ground state.", "Only estimates put some other structures of this formula higher, so one may still be lower. They rest on stored DFT results in the DFT code's r²SCAN+D4, shifted by a fit to the scale of the DFT code's r²SCAN+rVV10. Only the shift depends on structures that a learned potential relaxed.", "In a crystal of molecules, the gap in r²SCAN+rVV10 was typically 35 to 45% narrower than by G₀W₀ in our tests.", "With spin–orbit coupling a gap in r²SCAN+rVV10 is usually too narrow, so it needn't be nearer the real one than the gap without."], "caution": "Some of these results are doubtful; see the notes after them.", "values": {"conductivity_W_per_m_K": null}, "structure": {"cell": {"a": 9.546, "b": 6.008, "c": 11.78, "beta": 107.75}, "sites": [["Ga", "4e", 0.1979, 0.0016, 0.0489], ["I", "4e", 0.0007, 0.7316, 0.3801], ["I", "4e", 0.3316, 0.2438, 0.4502], ["I", "4e", 0.3334, 0.7522, 0.7135]], "relaxed_in": "r²SCAN+rVV10", "starting_structure": "a measured one from the Crystallography Open Database"}, "ground_state": {"method": "r²SCAN+rVV10", "program": "dft", "energy_above_hull_meV_per_atom": 0, "magnetic_order": "none"}, "notes_on_the_results": {"notes": ["The conductivity isn't settled, since at 600 K the calculated widths of its phonons are on average 13.8% of their frequencies, and we trust this perturbation theory only up to 8%. Without four-phonon scattering, whose calculated rates are unsure once they are so high, the mean width would be 6.2%. The fitted force constants give no imaginary phonon.", "Much of the heat would pass by tunnelling between modes, which this method overestimates in a crystal of weakly bound layers, chains or molecules. The solution itself came to 0.16 W/(m K), as a mean over directions. That and the figures below may be far off, and count as no values. In our tests, crystals that were too anharmonic mostly came out at 0.4 to 0.9 times their measured conductivities, but CuI at 4 times. The force constants were fitted to the forces in 86 randomly displaced supercells, with Born charges found by perturbation theory with r²SCAN.", "By direction, the solution came to 0.18 W/(m K) along a, 0.15 along b and 0.15 along c. The lowest isn't settled, since much of it is tunnelling between modes, which this method overestimates across weakly bound layers or chains. The middle principal value, 0.15, may be too high, since 56% of it is tunnelling between modes, which this method overestimates across weakly bound chains or molecules.", "The heat capacity is 1.02 MJ/(m³ K). In displacements as large as classical thermal motion's, the cubic forces are 29% of the harmonic ones. The strongest bonds set that figure, which says little of a loosely held atom. Over all the modes, most of which carry little heat, the phonons' widths are on average 13.8% of their frequencies, and would be 6.2% without four-phonon scattering. Four-phonon collisions make 30% of the scattering of those that carry the heat.", "Half of the heat is carried by phonons below 17 cm⁻¹, and nine tenths below 53, in a spectrum that reaches 274 and whose widest gap runs from 142 to 188. Half is carried by free paths of over 2.7 nm, in modes that hold 1.1% of the heat capacity. Half is carried by phonons that are faster than 1.1 km/s, and half by those that live longer than 2.4 ps. These medians follow whichever modes still carry the heat, so more scattering can raise them.", "By frequency, in steps of 25 cm⁻¹ from zero, the shares of the heat are 72, 17, 4, 1, 0, 0, 0, 0 and 5%, with 1% above 225. By branch, counted from the lowest at each wavevector, the first 6 carry 27, 20, 22, 5, 3 and 2%, and the other 42 together 22%.", "These are the 8 modes with the largest shares of the heat on this mesh of 539 wavevectors, each with its number of equivalent wavevectors, its frequency, speed and lifetime, and their joint share: branch 3 at q = (1/7, 0, 0), ×2, 11 cm⁻¹, 2.0 km/s, 8.7 ps, 2.3%; branch 1 at q = (0, 0, 1/7), ×2, 5 cm⁻¹, 1.4 km/s, 22 ps, 2.2%; branch 3 at q = (0, 0, 1/7), ×2, 8 cm⁻¹, 1.9 km/s, 11 ps, 2.1%; branch 3 at q = (0, 1/11, 1/7), ×4, 13 cm⁻¹, 1.9 km/s, 4.3 ps, 1.8%; branch 3 at q = (0, 1/11, 0), ×2, 8 cm⁻¹, 1.6 km/s, 8.4 ps, 1.6%; branch 3 at q = (1/7, 1/11, 0), ×4, 14 cm⁻¹, 1.8 km/s, 4.0 ps, 1.5%; branch 3 at q = (1/7, 0, −1/7), ×2, 11 cm⁻¹, 1.9 km/s, 5.3 ps, 1.3%; branch 3 at q = (1/7, 1/11, −1/7), ×4, 15 cm⁻¹, 1.9 km/s, 3.1 ps, 1.2%. The modes nearest Γ also stand for the longer waves that the mesh misses, so their shares, and those of the lowest frequencies, depend on the mesh. The four-phonon rates are sampled at random, so the lifetime and share of a mode that is scattered mostly that way can be far off.", "It would be 25% higher without four-phonon scattering, the same with one isotope of each element, and the same by relaxation times. Tunnelling between modes gives 58% of it, or 0.09 W/(m K), which is left out of the shares of the heat above. Our own correction for the longest sound waves, which phono3py's mesh samples poorly, gives 5% of the conductivity. In grains of 100 nm, whose walls scatter every phonon, it is 0.16 W/(m K), or 100% as much. That includes 0.09 W/(m K) of tunnelling, which was calculated again with the walls' scattering added to the modes' widths. Of the heat in those grains, tunnelling aside, half is carried below 17 cm⁻¹ and nine tenths below 56, and the lowest three branches carry 68%. Tunnelling isn't calculated again for the mean values without four-phonon scattering and with one isotope of each element, but is held at 0.09 W/(m K).", "By the fitted force constants, the lowest optical mode at Γ is 23 cm⁻¹, with 91% of its kinetic energy on I (49% on I2 and 40% on I1); and the lowest mode of the waves that double the cell, at q = (0, 0, 1/2), is 17 cm⁻¹, moving the atoms mostly along a, with 85% of its kinetic energy on I (32% on I2 and 31% on I1) and 15% on Ga. Under 40 cm⁻¹ the fit can be off by tens of cm⁻¹, and can hide a weak instability. A mode can be low because its atoms are heavy, so these shares needn't show which atom is held most loosely.", "At 600 K its phonons are strongly damped. Heat then also shifts their frequencies, which is left out, and can change the value by a third or more.", "A separate calculation of its harmonic spectrum, by frozen waves, found no imaginary mode at its own wavevectors."]}, "run_times": {"this_property": ["Drawing of randomly displaced supercells: 1 s on 4 vCPUs (AMD EPYC).", "r²SCAN+rVV10 single point, 90 runs: from 6 s (48 atoms, 2 k-points) to 57 s (80 atoms, 4 k-points) on 16 vCPUs, summing to 30 min.", "r²SCAN DFPT permittivity and Born charges with their ground state (16 atoms, 32 k-points, further k-points of its own for the field's response): 95 s on 16 vCPUs (Intel Xeon).", "phono3py and FourPhonon, phonon Boltzmann transport with three-phonon scattering and randomly sampled four-phonon processes, after a fit of force constants to given forces (16 atoms, 539 three-phonon q-points): 6.1 min on 16 vCPUs (AMD EPYC).", "Together these used 10 vCPU-hours."]}}